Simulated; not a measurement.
{"formula": "Tl3ReClF6", "space_group": "P4/mbm", "property": "electric field gradients and quadrupole couplings", "method": {"name": "r²SCAN", "program": "dft", "known_error": "In our tests on 74 crystals, none a known magnet or with a U, 83 quadrupole couplings lay typically 10% from the measured ones, but small ones can be far off, and in four salts with nearly degenerate d orbitals Fe's Mössbauer splittings were mostly 1.6 to 3 times too large."}, "notes": ["The gradients are for atoms at rest. Vzz is the tensor's principal value of largest size. A coupling is the size of eQVzz/h, for the isotope's tabulated quadrupole moment Q (Stone, IAEA, INDC(NDS)-0833, 2021). A site's number counts its element's sites in the structure's order. The gradients are calculated with harder PAW data than usual, which can change the gradients at elements other than Re by about a tenth.", "Spin–orbit coupling is left out, which can move the gradients at and beside Tl and Re. In our tests it moved some heavy elements' by next to nothing, and Bi's in Bi₂Se₃ by over half.", "The gradients are those of the magnetic state, whose order, uneven filling of the orbitals or slight distortion can give a site a gradient or an asymmetry that the structure's symmetry forbids. Where it makes a site's atoms differ, the largest is given. An NQR line leaves out the hyperfine field of that order, which would split it.", "The remaining notes are on the crystal's structure and ground state.", "With spin–orbit coupling a gap in r²SCAN is usually too narrow, so it needn't be nearer the real one than the gap without.", "The magnetic orders were compared without spin–orbit coupling, which is strong on Re, and can change which is lowest.", "r²SCAN can choose the wrong magnetic order, or give one to a crystal that really has none."], "caution": "The crystal's structure or ground state is in some doubt; see the notes after the results.", "structure": {"cell": {"a": 8.409, "c": 6.211}, "sites": [["Tl", "2a", 0, 0, 0], ["Tl", "4h", 0.1796, 0.6796, 0.5], ["Re", "2d", 0, 0.5, 0], ["Cl", "2b", 0, 0, 0.5], ["F", "4g", 0.1651, 0.6651, 0], ["F", "8k", 0.3864, 0.8864, 0.2301]], "relaxed_in": "r²SCAN", "starting_structure": "a calculated one from the Open Quantum Materials Database"}, "values": {"sites": {"Tl1": {"Vzz_1e21_V_per_m2": -17.2, "asymmetry": 0.0}, "Tl2": {"Vzz_1e21_V_per_m2": -12.4, "asymmetry": 0.25}, "Re": {"Vzz_1e21_V_per_m2": 3.86, "asymmetry": 0.17, "Vzz_axis": "at right angles to c", "isotope": "187Re", "quadrupole_coupling_size_MHz": 181, "highest_NQR_line_MHz": 54.0}, "Cl": {"Vzz_1e21_V_per_m2": 0.96, "asymmetry": 0.0, "isotope": "35Cl", "quadrupole_coupling_size_MHz": 1.89, "highest_NQR_line_MHz": 0.945}, "F1": {"Vzz_1e21_V_per_m2": 9.2, "asymmetry": 0.07}, "F2": {"Vzz_1e21_V_per_m2": 10.5, "asymmetry": 0.08}}}, "ground_state": {"method": "r²SCAN", "program": "dft", "energy_above_hull_meV_per_atom": 17, "magnetic_order": "ferromagnetic", "kind_of_order_is_decided_in_this_method": false}, "notes_on_the_results": {"notes": ["By Löwdin's projections, Re's d orbitals hold 4.70 electrons, and dxy + dx²−y² − (dxz + dyz)/2 − dz² is −0.02, with z along the axis of Vzz. These counts move charge from anions to cations, so they compare only between sites with like neighbours, and to about 0.03 electron. A positive imbalance makes Vzz more positive, but uneven p orbitals, which aren't counted, often outweigh it.", "The remaining notes are on the crystal's structure and ground state.", "The magnetic order is undecided, since the lowest states are too close to rank with confidence.", "The gap depends on the order: in r²SCAN and on the same k-points, another state, with opposed spins and no net moment, has a gap that is 0.05 eV wider.", "Without a U, the gap in r²SCAN of a compound with moments on an open d shell can be several times too narrow."]}, "run_times": {"this_property": ["r²SCAN single point with electric field gradients (22 atoms, 150 k-points, spin-polarised, 800 eV cutoff): 88 s on 16 vCPUs (Intel Xeon).", "r²SCAN single point (22 atoms, 150 k-points, spin-polarised): 18 s on 16 vCPUs (AMD EPYC).", "Together these used 28 vCPU-minutes."]}}